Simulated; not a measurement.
{"material": "amorphous Mg₀.₉Al₀.₁O₀.₆₄N₀.₂₇ on 4H-SiC", "family": "amorphous insulators on GaN and silicon carbide", "design": {"channel": "4H-SiC", "host": "Mg", "guest": "Al", "share": 0.1, "nitrogen": 0.3}, "what": "one periodic stack of amorphous Mg₀.₉Al₀.₁O₀.₆₄N₀.₂₇ and 4H-SiC(0001), with two interfaces", "formula": "Al7Mg63C120H24N23O51Si120", "method": "Quenched from the melt with the learned potential PET-MAD, and partly relaxed in r²SCAN with the channel's inner planes held. The barriers use this stack's line-up, HSE06 edges for the channel, and dielectric-dependent PBE0 edges for the vibrating glass. The channel is two mirrored halves, whose backs are capped with hydrogen and face each other across a gap.", "check_against_measurements": {"summary": "Barriers for holes were compared with 18 photoemission values from three groups, mostly of simple oxides on GaN. A change of insulator within one group's values was 0.63 eV off, against 1.03 eV for predicting no change, but among the metal oxides alone it was hardly better than predicting no change. Barriers for electrons failed the same check (1.6 eV off, no better than no change), and oxynitrides, the interface's own dipole and the other properties are unchecked.", "properties": {"barrier for holes": {"bar": "missed, with an error in a change of 0.63 eV, where 0.5 was allowed and predicting no change gives 1.03", "least_change_taken_as_resolved": "0.65 eV"}}, "failed": {"barrier for electrons": "an error in a change of 1.63 eV, against a bar of 0.50 and 1.60 for predicting no change"}}, "known_limit": "Against 12 measured cases on GaN and SiC, ten of this method's conduction edges were within about 0.8 eV, as often high as low. MgO's was about 3 eV too low, and that of an oxide of Al and Ti 1.5 eV too high. So a change in the barrier for electrons between insulators was no better than predicting none.", "caveats": ["By our own rule, a cell is partly crystallised if its cations' strongest Bragg peak is over half a perfect crystal's. Glassy ones have 0.15 to 0.4 of it, and some lie between.", "The hybrid's gaps of these glasses can miss those of real films by about 2 eV either way. Silica's is 9.9 eV against a measured 8.9 (Afanas'ev and Stesmans, 2000), and MgO's barriers on GaN are 2.3 eV for holes and 0.1 for electrons, against a measured 1.2 and 2.8 (Supardan and colleagues, 2019)."], "why_null": "On GaN, this method put the conduction edge about 3 eV too low for MgO, and 1.5 eV too high for an oxide of Al and Ti, so it gives no barrier for electrons for insulators like those.", "quench_ps": 13.8, "partly_crystallised": false, "strongest_bragg_peak_of_the_cations": 0.285, "barriers_ev": {"electrons": null, "holes": 1.451}, "r2scan_gap_at_one_k_point_ev": 1.58, "largest_force_left_ev_angstrom": 0.061, "structure_from_learned_potential": {"lattice_angstrom": [[9.228, 5.328, 0.0], [-9.228, 5.328, 0.0], [0.0, 0.0, 46.55]], "sites_fractional": [["Si", 0.9998, 0.5024, 0.5893], ["Si", 0.1663, 0.8397, 0.5892], ["Si", 0.0003, 0.0074, 0.5905], ["Si", 0.1674, 0.336, 0.5887], ["Si", 0.3369, 0.6702, 0.5875], ["Si", 0.3345, 0.1662, 0.5899], ["Si", 0.5019, 0.5007, 0.5889], ["Si", 0.6665, 0.8362, 0.5883], ["Si", 0.4972, 0.9995, 0.588], ["Si", 0.6657, 0.3339, 0.5886], ["Si", 0.837, 0.671, 0.5917], ["Si", 0.8326, 0.1685, 0.5895], ["C", 0.1671, 0.6695, 0.5762], ["C", 0.3331, 0.0004, 0.5748], ["C", 0.169, 0.1709, 0.5754], ["C", 0.335, 0.5023, 0.5754], ["C", 0.5006, 0.8355, 0.5745], ["C", 0.5008, 0.3349, 0.5753], ["C", 0.6682, 0.6689, 0.5762], ["C", 0.8317, 0.003, 0.5754], ["C", 0.6656, 0.1669, 0.5756], ["C", 0.8339, 0.5017, 0.576], ["C", 0.0002, 0.8375, 0.576], ["C", 0.9996, 0.3353, 0.576], ["Si", 0.1663, 0.6672, 0.5349], ["Si", 0.3328, 0.0, 0.5345], ["Si", 0.1671, 0.1672, 0.5351], ["Si", 0.3337, 0.5, 0.5346], ["Si", 0.5002, 0.8338, 0.5341], ["Si", 0.5, 0.3336, 0.5348], ["Si", 0.6675, 0.6671, 0.5352], ["Si", 0.8333, 0.0005, 0.5349], ["Si", 0.6665, 0.1666, 0.5347], ["Si", 0.8334, 0.5007, 0.5352], ["Si", 0.9998, 0.8341, 0.5354], ["Si", 0.9996, 0.3332, 0.5349], ["C", 0.1667, 0.5, 0.5212], ["C", 0.3333, 0.8333, 0.5212], ["C", 0.1667, 1.0, 0.5212], ["C", 0.3333, 0.3333, 0.5212], ["C", 0.5, 0.6667, 0.5212], ["C", 0.5, 0.1667, 0.5212], ["C", 0.6667, 0.5, 0.5212], ["C", 0.8333, 0.8333, 0.5212], ["C", 0.6667, 1.0, 0.5212], ["C", 0.8333, 0.3333, 0.5212], ["C", 0.0, 0.6667, 0.5212], ["C", 0.0, 0.1667, 0.5212], ["Si", 0.1667, 0.5, 0.4805], ["Si", 0.3333, 0.8333, 0.4805], ["Si", 0.1667, 1.0, 0.4805], ["Si", 0.3333, 0.3333, 0.4805], ["Si", 0.5, 0.6667, 0.4805], ["Si", 0.5, 0.1667, 0.4805], ["Si", 0.6667, 0.5, 0.4805], ["Si", 0.8333, 0.8333, 0.4805], ["Si", 0.6667, 1.0, 0.4805], ["Si", 0.8333, 0.3333, 0.4805], ["Si", 0.0, 0.6667, 0.4805], ["Si", 0.0, 0.1667, 0.4805], ["C", 0.1667, 0.6667, 0.467], ["C", 0.3333, 0.0, 0.467], ["C", 0.1667, 0.1667, 0.467], ["C", 0.3333, 0.5, 0.467], ["C", 0.5, 0.8333, 0.467], ["C", 0.5, 0.3333, 0.467], ["C", 0.6667, 0.6667, 0.467], ["C", 0.8333, 0.0, 0.467], ["C", 0.6667, 0.1667, 0.467], ["C", 0.8333, 0.5, 0.467], ["C", 0.0, 0.8333, 0.467], ["C", 0.0, 0.3333, 0.467], ["Si", 0.1667, 0.6667, 0.4264], ["Si", 0.3333, 0.0, 0.4264], ["Si", 0.1667, 0.1667, 0.4264], ["Si", 0.3333, 0.5, 0.4264], ["Si", 0.5, 0.8333, 0.4264], ["Si", 0.5, 0.3333, 0.4264], ["Si", 0.6667, 0.6667, 0.4264], ["Si", 0.8333, 0.0, 0.4264], ["Si", 0.6667, 0.1667, 0.4264], ["Si", 0.8333, 0.5, 0.4264], ["Si", 0.0, 0.8333, 0.4264], ["Si", 0.0, 0.3333, 0.4264], ["C", 1.0, 0.5, 0.413], ["C", 0.1667, 0.8333, 0.413], ["C", 0.0, 0.0, 0.413], ["C", 0.1667, 0.3333, 0.413], ["C", 0.3333, 0.6667, 0.413], ["C", 0.3333, 0.1667, 0.413], ["C", 0.5, 0.5, 0.413], ["C", 0.6667, 0.8333, 0.413], ["C", 0.5, 1.0, 0.413], ["C", 0.6667, 0.3333, 0.413], ["C", 0.8333, 0.6667, 0.413], ["C", 0.8333, 0.1667, 0.413], ["Si", 1.0, 0.5, 0.3723], ["Si", 0.1667, 0.8333, 0.3723], ["Si", 0.0, 0.0, 0.3723], ["Si", 0.1667, 0.3333, 0.3723], ["Si", 0.3333, 0.6667, 0.3723], ["Si", 0.3333, 0.1667, 0.3723], ["Si", 0.5, 0.5, 0.3723], ["Si", 0.6667, 0.8333, 0.3723], ["Si", 0.5, 1.0, 0.3723], ["Si", 0.6667, 0.3333, 0.3723], ["Si", 0.8333, 0.6667, 0.3723], ["Si", 0.8333, 0.1667, 0.3723], ["C", 0.1667, 0.6667, 0.3588], ["C", 0.3333, 0.0, 0.3588], ["C", 0.1667, 0.1667, 0.3588], ["C", 0.3333, 0.5, 0.3588], ["C", 0.5, 0.8333, 0.3588], ["C", 0.5, 0.3333, 0.3588], ["C", 0.6667, 0.6667, 0.3588], ["C", 0.8333, 0.0, 0.3588], ["C", 0.6667, 0.1667, 0.3588], ["C", 0.8333, 0.5, 0.3588], ["C", 0.0, 0.8333, 0.3588], ["C", 0.0, 0.3333, 0.3588], ["H", 0.1667, 0.6667, 0.3358], ["H", 0.3333, 0.0, 0.3358], ["H", 0.1667, 0.1667, 0.3358], ["H", 0.3333, 0.5, 0.3358], ["H", 0.5, 0.8333, 0.3358], ["H", 0.5, 0.3333, 0.3358], ["H", 0.6667, 0.6667, 0.3358], ["H", 0.8333, 0.0, 0.3358], ["H", 0.6667, 0.1667, 0.3358], ["H", 0.8333, 0.5, 0.3358], ["H", 0.0, 0.8333, 0.3358], ["H", 0.0, 0.3333, 0.3358], ["Si", 0.0017, 0.5038, 0.0004], ["Si", 0.1695, 0.8334, 0.9994], ["Si", 0.0028, 0.0032, 0.0004], ["Si", 0.1658, 0.3371, 0.9995], ["Si", 0.3361, 0.6683, 0.9971], ["Si", 0.3373, 0.1674, 0.9998], ["Si", 0.4984, 0.4996, 0.002], ["Si", 0.6682, 0.8352, 0.9997], ["Si", 0.5035, 0.0007, 0.0019], ["Si", 0.6675, 0.3369, 0.9976], ["Si", 0.8356, 0.6721, 0.9988], ["Si", 0.8304, 0.1665, 0.0004], ["C", 0.17, 0.6688, 0.0132], ["C", 0.3343, 0.0001, 0.0135], ["C", 0.1694, 0.1701, 0.0126], ["C", 0.3317, 0.501, 0.0133], ["C", 0.5022, 0.8329, 0.0135], ["C", 0.5008, 0.3333, 0.0138], ["C", 0.6681, 0.669, 0.0135], ["C", 0.8347, 0.001, 0.0134], ["C", 0.6674, 0.1708, 0.0138], ["C", 0.8339, 0.5042, 0.0128], ["C", 0.0028, 0.8361, 0.0129], ["C", 0.9993, 0.3343, 0.0134], ["Si", 0.1677, 0.6673, 0.0537], ["Si", 0.3332, 0.9998, 0.0541], ["Si", 0.1673, 0.1676, 0.0538], ["Si", 0.3325, 0.5003, 0.0539], ["Si", 0.5002, 0.8326, 0.0539], ["Si", 0.5003, 0.3329, 0.0541], ["Si", 0.6673, 0.6673, 0.0541], ["Si", 0.8332, 0.9999, 0.0541], ["Si", 0.667, 0.1681, 0.0541], ["Si", 0.8331, 0.5008, 0.0535], ["Si", 0.0003, 0.8332, 0.0538], ["Si", 0.9999, 0.3336, 0.054], ["C", 0.1667, 0.5, 0.0675], ["C", 0.3333, 0.8333, 0.0675], ["C", 0.1667, 1.0, 0.0675], ["C", 0.3333, 0.3333, 0.0675], ["C", 0.5, 0.6667, 0.0675], ["C", 0.5, 0.1667, 0.0675], ["C", 0.6667, 0.5, 0.0675], ["C", 0.8333, 0.8333, 0.0675], ["C", 0.6667, 1.0, 0.0675], ["C", 0.8333, 0.3333, 0.0675], ["C", 0.0, 0.6667, 0.0675], ["C", 0.0, 0.1667, 0.0675], ["Si", 0.1667, 0.5, 0.1082], ["Si", 0.3333, 0.8333, 0.1082], ["Si", 0.1667, 1.0, 0.1082], ["Si", 0.3333, 0.3333, 0.1082], ["Si", 0.5, 0.6667, 0.1082], ["Si", 0.5, 0.1667, 0.1082], ["Si", 0.6667, 0.5, 0.1082], ["Si", 0.8333, 0.8333, 0.1082], ["Si", 0.6667, 1.0, 0.1082], ["Si", 0.8333, 0.3333, 0.1082], ["Si", 0.0, 0.6667, 0.1082], ["Si", 0.0, 0.1667, 0.1082], ["C", 0.1667, 0.6667, 0.1217], ["C", 0.3333, 0.0, 0.1217], ["C", 0.1667, 0.1667, 0.1217], ["C", 0.3333, 0.5, 0.1217], ["C", 0.5, 0.8333, 0.1217], ["C", 0.5, 0.3333, 0.1217], ["C", 0.6667, 0.6667, 0.1217], ["C", 0.8333, 0.0, 0.1217], ["C", 0.6667, 0.1667, 0.1217], ["C", 0.8333, 0.5, 0.1217], ["C", 0.0, 0.8333, 0.1217], ["C", 0.0, 0.3333, 0.1217], ["Si", 0.1667, 0.6667, 0.1623], ["Si", 0.3333, 0.0, 0.1623], ["Si", 0.1667, 0.1667, 0.1623], ["Si", 0.3333, 0.5, 0.1623], ["Si", 0.5, 0.8333, 0.1623], ["Si", 0.5, 0.3333, 0.1623], ["Si", 0.6667, 0.6667, 0.1623], ["Si", 0.8333, 0.0, 0.1623], ["Si", 0.6667, 0.1667, 0.1623], ["Si", 0.8333, 0.5, 0.1623], ["Si", 0.0, 0.8333, 0.1623], ["Si", 0.0, 0.3333, 0.1623], ["C", 1.0, 0.5, 0.1757], ["C", 0.1667, 0.8333, 0.1757], ["C", 0.0, 0.0, 0.1757], ["C", 0.1667, 0.3333, 0.1757], ["C", 0.3333, 0.6667, 0.1757], ["C", 0.3333, 0.1667, 0.1757], ["C", 0.5, 0.5, 0.1757], ["C", 0.6667, 0.8333, 0.1757], ["C", 0.5, 1.0, 0.1757], ["C", 0.6667, 0.3333, 0.1757], ["C", 0.8333, 0.6667, 0.1757], ["C", 0.8333, 0.1667, 0.1757], ["Si", 1.0, 0.5, 0.2164], ["Si", 0.1667, 0.8333, 0.2164], ["Si", 0.0, 0.0, 0.2164], ["Si", 0.1667, 0.3333, 0.2164], ["Si", 0.3333, 0.6667, 0.2164], ["Si", 0.3333, 0.1667, 0.2164], ["Si", 0.5, 0.5, 0.2164], ["Si", 0.6667, 0.8333, 0.2164], ["Si", 0.5, 1.0, 0.2164], ["Si", 0.6667, 0.3333, 0.2164], ["Si", 0.8333, 0.6667, 0.2164], ["Si", 0.8333, 0.1667, 0.2164], ["C", 0.1667, 0.6667, 0.2299], ["C", 0.3333, 0.0, 0.2299], ["C", 0.1667, 0.1667, 0.2299], ["C", 0.3333, 0.5, 0.2299], ["C", 0.5, 0.8333, 0.2299], ["C", 0.5, 0.3333, 0.2299], ["C", 0.6667, 0.6667, 0.2299], ["C", 0.8333, 0.0, 0.2299], ["C", 0.6667, 0.1667, 0.2299], ["C", 0.8333, 0.5, 0.2299], ["C", 0.0, 0.8333, 0.2299], ["C", 0.0, 0.3333, 0.2299], ["H", 0.1667, 0.6667, 0.2529], ["H", 0.3333, 0.0, 0.2529], ["H", 0.1667, 0.1667, 0.2529], ["H", 0.3333, 0.5, 0.2529], ["H", 0.5, 0.8333, 0.2529], ["H", 0.5, 0.3333, 0.2529], ["H", 0.6667, 0.6667, 0.2529], ["H", 0.8333, 0.0, 0.2529], ["H", 0.6667, 0.1667, 0.2529], ["H", 0.8333, 0.5, 0.2529], ["H", 0.0, 0.8333, 0.2529], ["H", 0.0, 0.3333, 0.2529], ["Mg", 0.9779, 0.3324, 0.9472], ["O", 0.6826, 0.8441, 0.9634], ["Mg", 0.4252, 0.5574, 0.9367], ["Mg", 0.0136, 0.5062, 0.7004], ["N", 0.4881, 0.1577, 0.6766], ["O", 0.9867, 0.8696, 0.762], ["Al", 0.6266, 0.9794, 0.75], ["O", 0.0702, 0.0914, 0.8554], ["N", 0.6601, 0.1728, 0.7354], ["Al", 0.8451, 0.86, 0.9461], ["Mg", 0.4793, 0.6555, 0.7451], ["O", 0.1747, 0.0082, 0.6747], ["Mg", 0.4997, 0.327, 0.648], ["Mg", 0.0207, 0.0465, 0.6941], ["O", 0.1548, 0.3321, 0.9635], ["O", 0.1425, 0.6816, 0.7874], ["O", 0.3317, 0.5034, 0.7191], ["Mg", 0.2825, 0.3554, 0.7508], ["O", 0.2504, 0.982, 0.8021], ["O", 0.3485, 0.679, 0.6235], ["Mg", 0.9969, 0.3382, 0.6487], ["Mg", 0.4715, 0.1518, 0.7501], ["O", 0.6078, 0.3171, 0.8775], ["N", 0.8218, 0.0309, 0.7439], ["Mg", 0.502, 0.4951, 0.7015], ["Mg", 0.1975, 0.1179, 0.8198], ["O", 0.1628, 0.8903, 0.8956], ["Mg", 0.4534, 0.0342, 0.8083], ["O", 0.1549, 0.2029, 0.7845], ["Mg", 0.9953, 0.8597, 0.6457], ["O", 0.3036, 0.529, 0.7777], ["O", 0.6516, 0.8369, 0.6242], ["N", 0.6657, 0.3472, 0.961], ["Mg", 0.6667, 0.6722, 0.6456], ["O", 0.8512, 0.9706, 0.8138], ["Mg", 0.1102, 0.787, 0.753], ["Mg", 0.8618, 0.2005, 0.7176], ["N", 0.3407, 0.158, 0.6257], ["Mg", 0.5547, 0.5873, 0.8302], ["Mg", 0.8168, 0.6669, 0.6978], ["Mg", 0.3782, 0.7314, 0.7949], ["Mg", 0.0888, 0.0181, 0.8946], ["Mg", 0.6538, 0.8298, 0.6971], ["O", 0.8219, 0.1658, 0.9655], ["O", 0.1667, 0.1932, 0.7222], ["O", 0.3217, 0.3426, 0.6752], ["Mg", 0.9412, 0.177, 0.8372], ["N", 0.4958, 0.0612, 0.9126], ["Mg", 0.2297, 0.3913, 0.8117], ["Mg", 0.6586, 0.3091, 0.6997], ["Mg", 0.6458, 0.9235, 0.8251], ["Mg", 0.5058, 0.9949, 0.6985], ["N", 0.4672, 0.34, 0.746], ["O", 0.8707, 0.2609, 0.9103], ["N", 0.3305, 0.8382, 0.6712], ["O", 0.4703, 0.7133, 0.8305], ["O", 0.8452, 0.3677, 0.6777], ["Mg", 0.6546, 0.1589, 0.6475], ["Mg", 0.4707, 0.2577, 0.9105], ["O", 0.9046, 0.518, 0.8565], ["O", 0.8283, 0.1757, 0.6255], ["N", 0.6641, 0.6665, 0.7267], ["Mg", 0.9828, 0.4209, 0.8844], ["N", 0.6822, 0.5799, 0.796], ["Mg", 0.4945, 0.368, 0.7918], ["Mg", 0.7355, 0.2375, 0.7805], ["Al", 0.496, 0.8372, 0.6469], ["O", 0.7567, 0.0724, 0.8593], ["N", 0.9449, 0.3133, 0.7974], ["O", 0.0225, 0.6856, 0.7142], ["N", 0.8391, 0.6695, 0.6281], ["Mg", 0.0042, 0.6656, 0.9446], ["Mg", 0.5177, 0.8536, 0.9414], ["O", 0.5001, 0.4985, 0.6247], ["O", 0.47, 0.0594, 0.8488], ["N", 0.5527, 0.9465, 0.7878], ["Mg", 0.1803, 0.1812, 0.6428], ["Mg", 0.8333, 0.0734, 0.8976], ["Mg", 0.2467, 0.6559, 0.9253], ["Mg", 0.8253, 0.0031, 0.6478], ["Mg", 0.7183, 0.5164, 0.8832], ["Mg", 0.3509, 0.941, 0.8798], ["N", 0.7223, 0.673, 0.859], ["O", 0.5999, 0.519, 0.9157], ["Mg", 0.3239, 0.6408, 0.8615], ["O", 0.6467, 0.9838, 0.6698], ["Mg", 0.6633, 0.5293, 0.7542], ["O", 0.2699, 0.9851, 0.7349], ["Mg", 0.1834, 0.6779, 0.6434], ["N", 0.3519, 0.6717, 0.9611], ["O", 0.0041, 0.506, 0.6256], ["O", 0.6609, 0.4881, 0.6777], ["N", 0.996, 0.0227, 0.626], ["N", 0.8513, 0.858, 0.6816], ["Al", 0.1727, 0.3573, 0.6991], ["O", 0.1701, 0.3487, 0.6245], ["O", 0.0585, 0.5955, 0.909], ["Mg", 0.8183, 0.4881, 0.6454], ["N", 0.8314, 0.6831, 0.9606], ["O", 0.1709, 0.8314, 0.9637], ["Mg", 0.0165, 0.4746, 0.8274], ["Mg", 0.8361, 0.8586, 0.7366], ["Mg", 0.8512, 0.8008, 0.7944], ["O", 0.492, 0.9882, 0.6242], ["O", 0.002, 0.0041, 0.9643], ["O", 0.5, 0.6817, 0.6693], ["Mg", 0.0585, 0.7096, 0.8747], ["O", 0.9845, 0.7887, 0.826], ["Mg", 0.3487, 0.6817, 0.6965], ["O", 0.5688, 0.2385, 0.7992], ["Mg", 0.3262, 0.178, 0.6999], ["O", 0.5087, 0.001, 0.9669], ["Al", 0.3381, 0.0129, 0.6496], ["O", 0.2181, 0.7533, 0.8464], ["Mg", 0.1579, 0.0639, 0.7556], ["Mg", 0.8102, 0.5927, 0.8298], ["N", 0.3751, 0.3388, 0.8309], ["O", 0.2545, 0.2173, 0.907], ["Al", 0.6634, 0.5088, 0.9503], ["Mg", 0.8883, 0.8828, 0.8511], ["O", 0.0081, 0.213, 0.6802], ["O", 0.3303, 0.155, 0.9643], ["Mg", 0.9359, 0.1229, 0.7796], ["O", 0.172, 0.8446, 0.6253], ["Mg", 0.1945, 0.8653, 0.6983], ["O", 0.007, 0.5074, 0.9654], ["Mg", 0.6317, 0.1453, 0.877], ["N", 0.1322, 0.4122, 0.8535], ["N", 0.86, 0.9085, 0.9079], ["Mg", 0.3393, 0.5052, 0.6466], ["Mg", 0.3419, 0.9932, 0.9451], ["Al", 0.1509, 0.8047, 0.8158], ["O", 0.0459, 0.388, 0.7282], ["Mg", 0.0886, 0.4703, 0.7673], ["Mg", 0.2362, 0.3013, 0.8684], ["N", 0.4296, 0.6917, 0.9023], ["O", 0.6643, 0.3265, 0.6243], ["Mg", 0.6636, 0.1746, 0.9433], ["N", 0.4969, 0.8332, 0.7258], ["Mg", 0.6386, 0.7225, 0.8928], ["Mg", 0.1808, 0.1811, 0.9473], ["O", 0.171, 0.5098, 0.675], ["O", 0.5057, 0.4977, 0.967], ["Mg", 0.5092, 0.2587, 0.8416]]}, "structure_after_r2scan": {"lattice_angstrom": [[9.228, 5.328, 0.0], [-9.228, 5.328, 0.0], [0.0, 0.0, 46.55]], "sites_fractional": [["Si", 0.9973, 0.4996, 0.5889], ["Si", 0.1645, 0.8375, 0.5886], ["Si", 0.9971, 0.0046, 0.5903], ["Si", 0.1647, 0.3334, 0.5883], ["Si", 0.3345, 0.6677, 0.5871], ["Si", 0.3321, 0.164, 0.5895], ["Si", 0.4992, 0.4981, 0.5886], ["Si", 0.6634, 0.8336, 0.5881], ["Si", 0.4951, 0.9976, 0.5875], ["Si", 0.6632, 0.3313, 0.5882], ["Si", 0.8347, 0.668, 0.5914], ["Si", 0.8298, 0.166, 0.5891], ["C", 0.1652, 0.6674, 0.5761], ["C", 0.3314, 0.9986, 0.5745], ["C", 0.1665, 0.1685, 0.5753], ["C", 0.3327, 0.5002, 0.5753], ["C", 0.4984, 0.8336, 0.5744], ["C", 0.4987, 0.3329, 0.5751], ["C", 0.6661, 0.6669, 0.5762], ["C", 0.8291, 0.0004, 0.5753], ["C", 0.6634, 0.165, 0.5754], ["C", 0.8317, 0.4994, 0.5759], ["C", 0.9982, 0.8353, 0.5759], ["C", 0.9974, 0.333, 0.5757], ["Si", 0.166, 0.6668, 0.5348], ["Si", 0.3326, 0.9998, 0.5344], ["Si", 0.1667, 0.1667, 0.535], ["Si", 0.3334, 0.4996, 0.5345], ["Si", 0.4999, 0.8335, 0.5341], ["Si", 0.4996, 0.3333, 0.5347], ["Si", 0.6672, 0.6668, 0.5351], ["Si", 0.8327, 0.0, 0.5348], ["Si", 0.666, 0.1661, 0.5346], ["Si", 0.8331, 0.5002, 0.5351], ["Si", 0.9995, 0.8338, 0.5353], ["Si", 0.9991, 0.3328, 0.5348], ["C", 0.1667, 0.5, 0.5212], ["C", 0.3333, 0.8333, 0.5212], ["C", 0.1667, 1.0, 0.5212], ["C", 0.3333, 0.3333, 0.5212], ["C", 0.5, 0.6667, 0.5212], ["C", 0.5, 0.1667, 0.5212], ["C", 0.6667, 0.5, 0.5212], ["C", 0.8333, 0.8333, 0.5212], ["C", 0.6667, 1.0, 0.5212], ["C", 0.8333, 0.3333, 0.5212], ["C", 0.0, 0.6667, 0.5212], ["C", 0.0, 0.1667, 0.5212], ["Si", 0.1667, 0.5, 0.4805], ["Si", 0.3333, 0.8333, 0.4805], ["Si", 0.1667, 1.0, 0.4805], ["Si", 0.3333, 0.3333, 0.4805], ["Si", 0.5, 0.6667, 0.4805], ["Si", 0.5, 0.1667, 0.4805], ["Si", 0.6667, 0.5, 0.4805], ["Si", 0.8333, 0.8333, 0.4805], ["Si", 0.6667, 1.0, 0.4805], ["Si", 0.8333, 0.3333, 0.4805], ["Si", 0.0, 0.6667, 0.4805], ["Si", 0.0, 0.1667, 0.4805], ["C", 0.1667, 0.6667, 0.467], ["C", 0.3333, 0.0, 0.467], ["C", 0.1667, 0.1667, 0.467], ["C", 0.3333, 0.5, 0.467], ["C", 0.5, 0.8333, 0.467], ["C", 0.5, 0.3333, 0.467], ["C", 0.6667, 0.6667, 0.467], ["C", 0.8333, 0.0, 0.467], ["C", 0.6667, 0.1667, 0.467], ["C", 0.8333, 0.5, 0.467], ["C", 0.0, 0.8333, 0.467], ["C", 0.0, 0.3333, 0.467], ["Si", 0.1667, 0.6667, 0.4264], ["Si", 0.3333, 0.0, 0.4264], ["Si", 0.1667, 0.1667, 0.4264], ["Si", 0.3333, 0.5, 0.4264], ["Si", 0.5, 0.8333, 0.4264], ["Si", 0.5, 0.3333, 0.4264], ["Si", 0.6667, 0.6667, 0.4264], ["Si", 0.8333, 0.0, 0.4264], ["Si", 0.6667, 0.1667, 0.4264], ["Si", 0.8333, 0.5, 0.4264], ["Si", 0.0, 0.8333, 0.4264], ["Si", 0.0, 0.3333, 0.4264], ["C", 1.0, 0.5, 0.413], ["C", 0.1667, 0.8333, 0.413], ["C", 0.0, 0.0, 0.413], ["C", 0.1667, 0.3333, 0.413], ["C", 0.3333, 0.6667, 0.413], ["C", 0.3333, 0.1667, 0.413], ["C", 0.5, 0.5, 0.413], ["C", 0.6667, 0.8333, 0.413], ["C", 0.5, 1.0, 0.413], ["C", 0.6667, 0.3333, 0.413], ["C", 0.8333, 0.6667, 0.413], ["C", 0.8333, 0.1667, 0.413], ["Si", 1.0, 0.5, 0.3723], ["Si", 0.1667, 0.8333, 0.3723], ["Si", 0.0, 0.0, 0.3723], ["Si", 0.1667, 0.3333, 0.3723], ["Si", 0.3333, 0.6667, 0.3723], ["Si", 0.3333, 0.1667, 0.3723], ["Si", 0.5, 0.5, 0.3723], ["Si", 0.6667, 0.8333, 0.3723], ["Si", 0.5, 1.0, 0.3723], ["Si", 0.6667, 0.3333, 0.3723], ["Si", 0.8333, 0.6667, 0.3723], ["Si", 0.8333, 0.1667, 0.3723], ["C", 0.1667, 0.6667, 0.3588], ["C", 0.3333, 0.0, 0.3588], ["C", 0.1667, 0.1667, 0.3588], ["C", 0.3333, 0.5, 0.3588], ["C", 0.5, 0.8333, 0.3588], ["C", 0.5, 0.3333, 0.3588], ["C", 0.6667, 0.6667, 0.3588], ["C", 0.8333, 0.0, 0.3588], ["C", 0.6667, 0.1667, 0.3588], ["C", 0.8333, 0.5, 0.3588], ["C", 0.0, 0.8333, 0.3588], ["C", 0.0, 0.3333, 0.3588], ["H", 0.1667, 0.6667, 0.3358], ["H", 0.3333, 0.0, 0.3358], ["H", 0.1667, 0.1667, 0.3358], ["H", 0.3333, 0.5, 0.3358], ["H", 0.5, 0.8333, 0.3358], ["H", 0.5, 0.3333, 0.3358], ["H", 0.6667, 0.6667, 0.3358], ["H", 0.8333, 0.0, 0.3358], ["H", 0.6667, 0.1667, 0.3358], ["H", 0.8333, 0.5, 0.3358], ["H", 0.0, 0.8333, 0.3358], ["H", 0.0, 0.3333, 0.3358], ["Si", 0.0014, 0.5007, 0.0003], ["Si", 0.167, 0.8305, 0.9992], ["Si", 0.0007, 0.9994, 0.0005], ["Si", 0.1686, 0.3355, 0.9993], ["Si", 0.3341, 0.6687, 0.9976], ["Si", 0.3378, 0.1655, 0.9998], ["Si", 0.5002, 0.4985, 0.0017], ["Si", 0.6686, 0.8328, 0.0002], ["Si", 0.506, 0.999, 0.0028], ["Si", 0.6673, 0.3318, 0.9979], ["Si", 0.8347, 0.6674, 0.9989], ["Si", 0.8318, 0.1639, 0.0009], ["C", 0.1678, 0.6667, 0.0133], ["C", 0.3344, 0.9978, 0.0132], ["C", 0.169, 0.1675, 0.0122], ["C", 0.3332, 0.5003, 0.0128], ["C", 0.5022, 0.8305, 0.0139], ["C", 0.501, 0.3317, 0.0136], ["C", 0.6683, 0.6666, 0.0135], ["C", 0.8348, 0.9987, 0.0138], ["C", 0.669, 0.1686, 0.0144], ["C", 0.8338, 0.5003, 0.0128], ["C", 0.0016, 0.8333, 0.0129], ["C", 0.0016, 0.3326, 0.013], ["Si", 0.1671, 0.667, 0.0537], ["Si", 0.3331, 0.9993, 0.054], ["Si", 0.1672, 0.1672, 0.0537], ["Si", 0.3327, 0.5001, 0.0538], ["Si", 0.5002, 0.832, 0.0542], ["Si", 0.5003, 0.3326, 0.054], ["Si", 0.6672, 0.6668, 0.0541], ["Si", 0.8332, 0.9994, 0.0543], ["Si", 0.6673, 0.1679, 0.0544], ["Si", 0.833, 0.5001, 0.0535], ["Si", 1.0, 0.8326, 0.0538], ["Si", 0.0006, 0.3334, 0.0539], ["C", 0.1667, 0.5, 0.0675], ["C", 0.3333, 0.8333, 0.0675], ["C", 0.1667, 1.0, 0.0675], ["C", 0.3333, 0.3333, 0.0675], ["C", 0.5, 0.6667, 0.0675], ["C", 0.5, 0.1667, 0.0675], ["C", 0.6667, 0.5, 0.0675], ["C", 0.8333, 0.8333, 0.0675], ["C", 0.6667, 1.0, 0.0675], ["C", 0.8333, 0.3333, 0.0675], ["C", 0.0, 0.6667, 0.0675], ["C", 0.0, 0.1667, 0.0675], ["Si", 0.1667, 0.5, 0.1082], ["Si", 0.3333, 0.8333, 0.1082], ["Si", 0.1667, 1.0, 0.1082], ["Si", 0.3333, 0.3333, 0.1082], ["Si", 0.5, 0.6667, 0.1082], ["Si", 0.5, 0.1667, 0.1082], ["Si", 0.6667, 0.5, 0.1082], ["Si", 0.8333, 0.8333, 0.1082], ["Si", 0.6667, 1.0, 0.1082], ["Si", 0.8333, 0.3333, 0.1082], ["Si", 0.0, 0.6667, 0.1082], ["Si", 0.0, 0.1667, 0.1082], ["C", 0.1667, 0.6667, 0.1217], ["C", 0.3333, 0.0, 0.1217], ["C", 0.1667, 0.1667, 0.1217], ["C", 0.3333, 0.5, 0.1217], ["C", 0.5, 0.8333, 0.1217], ["C", 0.5, 0.3333, 0.1217], ["C", 0.6667, 0.6667, 0.1217], ["C", 0.8333, 0.0, 0.1217], ["C", 0.6667, 0.1667, 0.1217], ["C", 0.8333, 0.5, 0.1217], ["C", 0.0, 0.8333, 0.1217], ["C", 0.0, 0.3333, 0.1217], ["Si", 0.1667, 0.6667, 0.1623], ["Si", 0.3333, 0.0, 0.1623], ["Si", 0.1667, 0.1667, 0.1623], ["Si", 0.3333, 0.5, 0.1623], ["Si", 0.5, 0.8333, 0.1623], ["Si", 0.5, 0.3333, 0.1623], ["Si", 0.6667, 0.6667, 0.1623], ["Si", 0.8333, 0.0, 0.1623], ["Si", 0.6667, 0.1667, 0.1623], ["Si", 0.8333, 0.5, 0.1623], ["Si", 0.0, 0.8333, 0.1623], ["Si", 0.0, 0.3333, 0.1623], ["C", 1.0, 0.5, 0.1757], ["C", 0.1667, 0.8333, 0.1757], ["C", 0.0, 0.0, 0.1757], ["C", 0.1667, 0.3333, 0.1757], ["C", 0.3333, 0.6667, 0.1757], ["C", 0.3333, 0.1667, 0.1757], ["C", 0.5, 0.5, 0.1757], ["C", 0.6667, 0.8333, 0.1757], ["C", 0.5, 1.0, 0.1757], ["C", 0.6667, 0.3333, 0.1757], ["C", 0.8333, 0.6667, 0.1757], ["C", 0.8333, 0.1667, 0.1757], ["Si", 1.0, 0.5, 0.2164], ["Si", 0.1667, 0.8333, 0.2164], ["Si", 0.0, 0.0, 0.2164], ["Si", 0.1667, 0.3333, 0.2164], ["Si", 0.3333, 0.6667, 0.2164], ["Si", 0.3333, 0.1667, 0.2164], ["Si", 0.5, 0.5, 0.2164], ["Si", 0.6667, 0.8333, 0.2164], ["Si", 0.5, 1.0, 0.2164], ["Si", 0.6667, 0.3333, 0.2164], ["Si", 0.8333, 0.6667, 0.2164], ["Si", 0.8333, 0.1667, 0.2164], ["C", 0.1667, 0.6667, 0.2299], ["C", 0.3333, 0.0, 0.2299], ["C", 0.1667, 0.1667, 0.2299], ["C", 0.3333, 0.5, 0.2299], ["C", 0.5, 0.8333, 0.2299], ["C", 0.5, 0.3333, 0.2299], ["C", 0.6667, 0.6667, 0.2299], ["C", 0.8333, 0.0, 0.2299], ["C", 0.6667, 0.1667, 0.2299], ["C", 0.8333, 0.5, 0.2299], ["C", 0.0, 0.8333, 0.2299], ["C", 0.0, 0.3333, 0.2299], ["H", 0.1667, 0.6667, 0.2529], ["H", 0.3333, 0.0, 0.2529], ["H", 0.1667, 0.1667, 0.2529], ["H", 0.3333, 0.5, 0.2529], ["H", 0.5, 0.8333, 0.2529], ["H", 0.5, 0.3333, 0.2529], ["H", 0.6667, 0.6667, 0.2529], ["H", 0.8333, 0.0, 0.2529], ["H", 0.6667, 0.1667, 0.2529], ["H", 0.8333, 0.5, 0.2529], ["H", 0.0, 0.8333, 0.2529], ["H", 0.0, 0.3333, 0.2529], ["Mg", 0.9789, 0.3266, 0.9471], ["O", 0.6834, 0.8397, 0.9638], ["Mg", 0.3725, 0.519, 0.9427], ["Mg", 0.0007, 0.4915, 0.6991], ["N", 0.4807, 0.1504, 0.6761], ["O", 0.9729, 0.8517, 0.7608], ["Al", 0.6112, 0.9601, 0.7505], ["O", 0.0586, 0.0594, 0.855], ["N", 0.6498, 0.1606, 0.736], ["Al", 0.8418, 0.8476, 0.9465], ["Mg", 0.4648, 0.6531, 0.7459], ["O", 0.1672, 0.0025, 0.6738], ["Mg", 0.4958, 0.3227, 0.6472], ["Mg", 0.0142, 0.0379, 0.693], ["O", 0.1683, 0.3346, 0.962], ["O", 0.1048, 0.6508, 0.7795], ["O", 0.3201, 0.4942, 0.7198], ["Mg", 0.274, 0.343, 0.7509], ["O", 0.2397, 0.9487, 0.8015], ["O", 0.3449, 0.6746, 0.6232], ["Mg", 0.9924, 0.3312, 0.6476], ["Mg", 0.4552, 0.1281, 0.7496], ["O", 0.5961, 0.2834, 0.8772], ["N", 0.8064, 0.0144, 0.7444], ["Mg", 0.4911, 0.5005, 0.6985], ["Mg", 0.1831, 0.081, 0.8194], ["O", 0.1523, 0.8605, 0.8877], ["Mg", 0.4419, 0.9972, 0.8077], ["O", 0.1373, 0.1714, 0.7854], ["Mg", 0.9908, 0.8545, 0.6451], ["O", 0.2821, 0.5016, 0.7796], ["O", 0.6459, 0.8321, 0.624], ["N", 0.6626, 0.3354, 0.961], ["Mg", 0.6621, 0.6681, 0.6449], ["O", 0.8372, 0.9388, 0.8141], ["Mg", 0.0897, 0.767, 0.7486], ["Mg", 0.8506, 0.185, 0.7184], ["N", 0.3364, 0.1541, 0.6253], ["Mg", 0.5449, 0.5518, 0.8314], ["Mg", 0.8061, 0.6572, 0.6972], ["Mg", 0.3561, 0.6913, 0.8009], ["Mg", 0.0797, 0.9872, 0.8941], ["Mg", 0.6447, 0.8247, 0.6967], ["O", 0.8273, 0.1625, 0.9661], ["O", 0.1557, 0.1833, 0.7218], ["O", 0.313, 0.3374, 0.6751], ["Mg", 0.9313, 0.147, 0.8381], ["N", 0.4936, 0.0325, 0.914], ["Mg", 0.212, 0.3524, 0.8115], ["Mg", 0.6487, 0.2996, 0.6994], ["Mg", 0.6333, 0.8892, 0.8258], ["Mg", 0.4974, 0.9865, 0.6975], ["N", 0.4472, 0.3125, 0.7478], ["O", 0.8632, 0.238, 0.9109], ["N", 0.3257, 0.8322, 0.6699], ["O", 0.4638, 0.6789, 0.8337], ["O", 0.8323, 0.3555, 0.6764], ["Mg", 0.6531, 0.157, 0.6474], ["Mg", 0.474, 0.2531, 0.912], ["O", 0.892, 0.4829, 0.8564], ["O", 0.824, 0.1712, 0.625], ["N", 0.6483, 0.6534, 0.727], ["Mg", 0.9786, 0.3948, 0.8847], ["N", 0.6707, 0.5484, 0.7959], ["Mg", 0.4852, 0.3359, 0.7923], ["Mg", 0.733, 0.2327, 0.7797], ["Al", 0.4902, 0.8329, 0.6461], ["O", 0.748, 0.0427, 0.8602], ["N", 0.9355, 0.2904, 0.7976], ["O", 0.0085, 0.6741, 0.7098], ["N", 0.8348, 0.665, 0.6279], ["Mg", 0.0003, 0.6553, 0.944], ["Mg", 0.5179, 0.844, 0.9432], ["O", 0.4957, 0.4942, 0.6244], ["O", 0.4607, 0.022, 0.8487], ["N", 0.5285, 0.8929, 0.7876], ["Mg", 0.1756, 0.1755, 0.6424], ["Mg", 0.8282, 0.0485, 0.8982], ["Mg", 0.2453, 0.6544, 0.924], ["Mg", 0.8195, 0.9989, 0.6473], ["Mg", 0.7248, 0.4832, 0.8826], ["Mg", 0.3508, 0.9328, 0.8822], ["N", 0.7149, 0.6379, 0.8595], ["O", 0.6054, 0.4857, 0.9147], ["Mg", 0.3101, 0.5904, 0.8627], ["O", 0.6401, 0.9775, 0.6692], ["Mg", 0.6358, 0.5075, 0.7537], ["O", 0.2549, 0.9682, 0.7333], ["Mg", 0.1776, 0.673, 0.6424], ["N", 0.3428, 0.6735, 0.9615], ["O", 0.0004, 0.5015, 0.6251], ["O", 0.6505, 0.4803, 0.6774], ["N", 0.9909, 0.018, 0.6258], ["N", 0.841, 0.8499, 0.6817], ["Al", 0.1628, 0.3478, 0.6992], ["O", 0.1657, 0.3438, 0.624], ["O", 0.0536, 0.5779, 0.9074], ["Mg", 0.814, 0.4833, 0.6448], ["N", 0.8284, 0.6729, 0.9607], ["O", 0.166, 0.8285, 0.9632], ["Mg", 0.0161, 0.4508, 0.8281], ["Mg", 0.8236, 0.8452, 0.7359], ["Mg", 0.8378, 0.7716, 0.7936], ["O", 0.4881, 0.9852, 0.6239], ["O", 0.9968, 0.9969, 0.9644], ["O", 0.4924, 0.6702, 0.6695], ["Mg", 0.0533, 0.6785, 0.8693], ["O", 0.9717, 0.7552, 0.8247], ["Mg", 0.3383, 0.6737, 0.6958], ["O", 0.5569, 0.2038, 0.7997], ["Mg", 0.3197, 0.1722, 0.6994], ["O", 0.5165, 0.9982, 0.968], ["Al", 0.3343, 0.0074, 0.6481], ["O", 0.1855, 0.6766, 0.8354], ["Mg", 0.1461, 0.0482, 0.7543], ["Mg", 0.7995, 0.5603, 0.8291], ["N", 0.3629, 0.3041, 0.8309], ["O", 0.2474, 0.1856, 0.9068], ["Al", 0.6614, 0.4976, 0.9503], ["Mg", 0.8753, 0.8491, 0.8516], ["O", 0.9997, 0.2045, 0.6796], ["O", 0.3309, 0.1518, 0.9642], ["Mg", 0.9204, 0.0967, 0.7804], ["O", 0.1702, 0.8423, 0.6247], ["Mg", 0.1865, 0.8573, 0.696], ["O", 0.0051, 0.5004, 0.9651], ["Mg", 0.6262, 0.117, 0.8773], ["N", 0.1186, 0.3732, 0.8543], ["N", 0.8588, 0.8853, 0.908], ["Mg", 0.3328, 0.4992, 0.6456], ["Mg", 0.3506, 0.9891, 0.9485], ["Al", 0.1275, 0.7648, 0.8096], ["O", 0.0322, 0.375, 0.7275], ["Mg", 0.074, 0.4524, 0.7671], ["Mg", 0.2258, 0.2655, 0.8682], ["N", 0.4056, 0.6358, 0.9031], ["O", 0.6601, 0.3226, 0.6239], ["Mg", 0.6687, 0.1648, 0.9438], ["N", 0.4859, 0.8254, 0.7241], ["Mg", 0.6161, 0.6673, 0.8943], ["Mg", 0.1738, 0.164, 0.947], ["O", 0.1626, 0.5014, 0.6746], ["O", 0.5074, 0.4964, 0.9663], ["Mg", 0.4951, 0.2214, 0.8417]]}, "definitions": "The barrier for holes is the channel's valence edge less the insulator's, and that for electrons is the insulator's conduction edge less the channel's. By our own rule, the glass's valence edge passes over one filled level for every 20 anions, which in oxides usually puts it 0.2 to 0.7 eV under the highest, and with nitrogen can put it further. Its conduction edge passes over up to as many empty levels that are spread over fewer than ten atoms.", "run_times": ["r²SCAN and HSE06 on the channel's crystal (8 atoms): 8 s on 16 vCPUs (Intel Xeon).", "melt, quench and vibrations of the glass with PET-MAD, 6 runs (134 atoms): 2,423 to 3,754 s each on 4 vCPUs (AMD EPYC).", "r²SCAN relaxation of the glass in the DFT code, 6 runs (134 atoms): 87 to 410 s each on 16 vCPUs (AMD EPYC, Intel Xeon).", "levels of the glass in the DFT code, once with HSE06 and twice with dielectric-dependent PBE0, 6 runs (134 atoms): 438 to 1,055 s each on 16 vCPUs (Intel Xeon).", "melt and quench of the insulator on the channel with PET-MAD, 10 runs (312 atoms): 592 to 1,809 s each on 16 vCPUs (AMD EPYC, Intel Xeon).", "r²SCAN relaxation of the stack in the DFT code, 10 runs (408 atoms): 209 to 446 s each on 16 vCPUs (AMD EPYC, Intel Xeon)."]}